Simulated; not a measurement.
{"step": "Ru(EtCp)(dmpd)* → Ru(dmpd)* + (EtCp)*", "covered_by": "O*, 8 in the cell, or 5.0 a nm²", "abbreviations": {"dmpd": "2,4-dimethylpentadienyl, C7H11", "EtCp": "ethylcyclopentadienyl, C7H9"}, "face": "Ru(0001)", "about": "Part of a network of reactions for the thermal atomic layer deposition of Ru on itself. The slab was cut from the crystal at rev-vdW-DF2's lattice (a = 2.711, c = 4.276 Å), and is 6.4 Å thick, with its lowest 50% of atoms held. In rev-vdW-DF2's tests of this slab with Cl, CO and an adatom, a finer k-mesh than the energies' moved an energy of adsorption by up to 0.01 eV (0.5%), a wider cell (where the site was the same) by 0.01 eV (0.6%), and more held layers by 0.07 eV (3.3%), where the percentages are of those energies' mean size.", "method": "Plane-wave PAW DFT in our DFT code. rev-vdW-DF2 made the structures and vibrations, from starts that learned potentials proposed, and r²SCAN+rVV10, optB88-vdW and RPBE are single points on those structures. optB88-vdW is close kin to rev-vdW-DF2, so their agreement shows little. RPBE has no dispersion, so it binds large fragments too weakly, to the slab and to each other. A star marks what is adsorbed. Energies are electronic, with no zero-point energy unless they say so. PET-MAD ran with D3 dispersion. The slab is Ru100, with its lowest 50 atoms held, in a cell of 1.59 nm² by 27.5 Å, with a dipole correction. Its k-mesh is 2×2 shifted for structures and 3×3 shifted for energies, which are extrapolated from a Gaussian smearing of 0.2 eV. Each energy had a search for lower electronic states. rev-vdW-DF2's also tested for a magnet, and the other methods have spin only where it found one. In a bond or a structure the slab's atoms are marked (s) and the layer's (l), and z is from the slab's highest atom under the layer alone. Atoms count as bonded within 1.22 times the sum of their covalent radii plus 0.1 Å, and hollows of different stacking aren't told apart. Wavenumbers are with the slab held still, so by the reduced mass the stretch of a bond to one of its atoms is too low, by up to about half where that atom is much the lighter. The layer is held still too, so the stretch of a heavy atom's bond to one of its light atoms can be several times too low. The layer's copies are spectators, and whatever the equation names is added to them. Every structure has that same count, which stay whole on the slab but are arranged anew, and its energy is taken against the layer alone, as its own search arranged it, which needn't be the lowest way. What is added can squeeze the spectators into the rest of a small cell, which can cost more than on a wide face at this coverage. Only a metal atom that is added, bare or in a complex, may bond to spectators, and not if one of its ligands is their like. Any other bond to one counts as another species, and so as another step. Whether such a layer would form, or last at a process's temperature, isn't tested here. Each reactant and product is at its lowest found, in a cell of its own with the whole layer. But Ru(EtCp)(dmpd)* was sought by landing the free molecule, so a lower form may lie behind a barrier. A path may pass through such a form, and the values still count from the given one.", "the_layer_alone_in_rev-vdW-DF2": {"copies_by_their_bonds": {"O to 3 Ru": 8}}, "search": "The learned potential PET-MAD began 32 scans, tried tops in 144 further arrangements of the spectators, and refined the lowest. DFT tried 3 of its lowest paths, and a lower one may exist. Moves between sites, of the spectators too, are taken to be faster than the step.", "known_errors": ["Against 15 barriers of small molecules on Ru, Rh, Ir and NiAl, derived from measurements (three are those of functionals that match molecular beams, one of them RPBE), the mean absolute error was 0.41 eV (46% of the mean size) in rev-vdW-DF2, 0.50 (55%) in r²SCAN+rVV10, 0.35 (39%) in optB88-vdW and 0.16 (18%) in RPBE. On average rev-vdW-DF2 put the 7 from the gas 0.56 eV (77%) too low, the 5 splittings on the surface 0.29 eV (31%) too low and the 3 recombinations 0.28 eV (22%) too high. In rev-vdW-DF2, 29 differences between them of over 0.2 eV (0.87 on average) were 58% off, and 86% had the right sign. So rev-vdW-DF2 missed our pass mark (0.2 eV and 25%, with differences under 50% off and 85% right in sign). RPBE met it. Trends between faces are barely tested. No measured case had a halogen, a precursor or a large ligand, or was on Mo or a silicide.", "In all 26 whole reactions that were checked against tabulated enthalpies (of metal halides, carbonyls and RuO₄), all four methods put the way from the gaseous precursor to the film too far uphill, by a mean 1.6 to 1.9 eV a molecule (47% to 57% of the mean size). Their spread doesn't show this error, and how it's shared among the steps is unknown.", "That check is of clean faces. Among spectators only two values were checked, water's binding among O on Ru and CO's barrier to burning among O on Rh (with 0.44 of a layer, against the measured 0.5), and the mean absolute error was 0.18 eV (20% of the mean size) in rev-vdW-DF2, 0.33 (37%) in r²SCAN+rVV10, 0.18 (21%) in optB88-vdW and 0.27 (30%) in RPBE. These are too few for a pass.", "A lower arrangement may exist. A fragment that is no step's reactant has seldom had such a start.", "Of 161 random states and tops on covered faces, a search twice as long from another seed found one lower by over 0.1 eV for 29 (18%), by 1.12 eV at most, and only a higher one for 25. It found one for 1 of the 2 that had none.", "In 14 random cases with no spin in the narrower cells, VASP's r²SCAN+rVV10 gave the saddles' heights over their two ends within 0.008 eV of this program's on average (1.0% of their mean size), and 0.04 eV at worst."], "outcome": "The top is a saddle that was converged on DFT's forces, with a negative curvature along its mode. DFT relaxations from its two sides gave the structures before and after it. Those could stop at 0.05 eV/Å, so either may be a shelf and no true minimum. The saddle's mode hardly changes the reacting Ru–C distance, so it's mainly another motion, such as a turn, a slide or an approach to the slab.", "top_above_the_reactants_eV": {"covered": {"rev-vdW-DF2": 1.88, "r²SCAN+rVV10": 1.89, "optB88-vdW": 1.93, "RPBE": 2.07, "range": "0.19 eV, 10% of their mean size (0.05 eV without RPBE)"}, "clean": {"r²SCAN+rVV10": 0.99, "optB88-vdW": 0.98, "RPBE": 1.17}}, "top_above_the_free_molecule_eV": {"covered": {"rev-vdW-DF2": 0.33, "r²SCAN+rVV10": 0.0, "optB88-vdW": 0.19, "RPBE": 2.45, "range": "2.45 eV, 330% of their mean size (0.33 eV without RPBE)", "signs": "too near zero to tell"}, "clean": {"r²SCAN+rVV10": -0.94, "optB88-vdW": -0.52, "RPBE": 1.8}}, "rise_of_the_top_from_the_clean_face_eV": {"r²SCAN+rVV10": 0.94, "optB88-vdW": 0.71, "RPBE": 0.65, "signs": "agree"}, "rates": {"about": "By transition-state theory, at kT/h over the highest in free energy of the top and the two sides, with no tunnelling, diffusion or count of equivalent paths. Where two fragments meet, a constant is per site, and is to be multiplied by both coverages. The adsorbate's atoms vibrate harmonically on a rigid slab, with imaginary modes and those under 50 cm⁻¹ raised to that, which understates the entropy of what is loosely bound. They leave out the layer's own vibrations and the entropy of its arrangements. The products apart have no energy here, so no rise to them is counted.", "°C": [200, 300, 400], "forward": {"rev-vdW-DF2_zero_point_change_to_the_top_eV": -0.08, "rev-vdW-DF2_prefactor_over_the_top_at_300_°C_per_s": "7.3e+12", "log10_rate_constant_per_s": {"rev-vdW-DF2": [-6.4, -3.0, -0.6], "r²SCAN+rVV10": [-6.5, -3.1, -0.7], "optB88-vdW": [-6.9, -3.4, -0.9], "RPBE": [-8.4, -4.6, -2.0], "range": [2.0, 1.6, 1.4], "range_without_RPBE": [0.5, 0.4, 0.3]}}, "from_the_gas": {"about": "Of an ideal gas that is trapped at every collision, and then either leaves or takes this step, on 15 sites a nm². It assumes a free way to where the path begins, which may be a ready hole in the layer, so the real chance may be orders of magnitude lower.", "collisions_per_site_and_s_at_10_Pa": [4700.0, 4300.0, 4000.0], "log10_chance_per_collision_if_the_way_in_is_free": {"rev-vdW-DF2": [-7.8, -7.2, -6.7], "r²SCAN+rVV10": [-4.3, -4.3, -4.2], "optB88-vdW": [-6.4, -6.0, -5.7], "RPBE": [-30.4, -25.8, -22.6], "range": [26.1, 21.5, 18.4], "range_without_RPBE": [3.5, 2.9, 2.5]}}}, "in_rev-vdW-DF2": {"apart": {"Ru(EtCp)(dmpd)*": "H to 1 Ru (×2)"}, "along_the_path": {"before": {"eV_against_the_top_on_the_structures_mesh": -1.61, "parting_Ru1–C30_Å": 2.2, "bonded": "C to 1 Ru (×3)"}, "top": {"eV_against_the_top_on_the_structures_mesh": 0.0, "parting_Ru1–C30_Å": 2.23, "bonded": "C to 1 Ru (×2); C to 2 Ru"}, "after": {"eV_against_the_top_on_the_structures_mesh": -3.16, "parting_Ru1–C30_Å": 5.27, "bonded": "Ru to 3 Ru; C to 1 Ru (×4)"}}, "at_the_top": {"bonds_to_the_slab_Å": {"C30–Ru(s)": [2.32], "C32–Ru(s)": [2.34, 2.37], "C34–Ru(s)": [2.34]}, "own_bonds_Å": {"Ru1–C2": 2.1, "Ru1–C5": 2.16, "C2–C5": 1.44, "C5–C6": 1.51, "Ru1–C10": 2.16, "C5–C10": 1.43, "Ru1–C12": 2.1, "C10–C12": 1.44, "Ru1–C13": 2.09, "C12–C13": 1.44, "C12–C16": 1.5, "C20–C24": 1.54, "C24–C27": 1.5, "C27–C28": 1.39, "Ru1–C30": 2.23, "C28–C30": 1.44, "Ru1–H31": 2.01, "C30–C32": 1.48, "C27–C34": 1.44, "C32–C34": 1.46}, "bader_charge_e": 0.31, "bader_charges_e": {"Ru1": 0.64, "C2": -0.09, "C5": -0.06, "C6": 0.02, "C10": -0.1, "C12": -0.06, "C13": -0.07, "C16": 0.03, "C20": 0.03, "C24": 0.07, "C27": 0.0, "C28": -0.04, "C30": -0.3, "C32": -0.23, "C34": -0.12}, "work_function_eV": {"the_layer_alone": 5.69, "with_it": 4.03}, "wavenumbers_cm-1": "92i 19 31 43 50 63 68 82 92 113 137 139 147 166 180 182 217 226 238 297 304 350 383 397 422 428 455 463 478 522 529 587 593 641 711 762 768 772 787 811 824 831 839 848 894 900 940 945 958 965 968 979 985 1002 1008 1014 1026 1028 1044 1045 1161 1173 1184 1224 1249 1263 1283 1295 1339 1350 1351 1357 1357 1367 1413 1427 1427 1433 1436 1444 1445 1450 1463 1470 1479 2590 2809 2931 2932 2939 2947 2961 2981 2990 2994 3005 3010 3012 3021 3027 3042 3071 3081 3084 3117", "to_the_nearest_spectators_Å": ["H33–O(l) 2.19", "H35–O(l) 2.47", "C24–O(l) 2.90"], "structure_Å": "Ru1 0.00 0.00 3.54; C2 -2.07 -0.30 3.40; H3 -2.37 -1.33 3.57; H4 -2.54 0.13 2.51; C5 -1.84 0.64 4.47; C6 -2.40 2.03 4.39; H7 -3.45 2.03 4.70; H8 -2.38 2.39 3.35; H9 -1.85 2.74 5.02; C10 -0.89 0.33 5.49; H11 -0.63 1.15 6.16; C12 0.02 -0.79 5.49; C13 -0.11 -1.84 4.52; H14 -1.05 -2.37 4.34; H15 0.77 -2.49 4.41; C16 1.20 -0.73 6.42; H17 0.95 -1.23 7.37; H18 1.50 0.31 6.65; H19 2.07 -1.25 5.99; C20 4.72 1.30 5.18; H21 4.06 0.66 5.78; H22 5.66 1.44 5.73; H23 4.23 2.29 5.09; C24 4.99 0.69 3.79; H25 5.69 1.34 3.24; H26 5.48 -0.29 3.90; C27 3.72 0.54 3.01; C28 2.93 -0.60 2.92; H29 3.21 -1.59 3.28; C30 1.74 -0.30 2.17; H31 0.86 -1.02 2.04; C32 1.78 1.14 1.84; H33 0.93 1.83 2.07; C34 3.08 1.62 2.30; H35 3.28 2.67 2.50; Ru(s) 1.80 -0.74 -0.10; Ru(s) 0.44 1.55 -0.06; Ru(s) 3.10 1.58 -0.04; O(l) -1.02 2.29 1.19; O(l) 3.25 4.75 1.17; O(l) 5.94 0.07 1.13"}}, "notes": ["On the clean face, the saddle's mode hardly changes the reacting Ru–C distance, so it's mainly another motion, such as a turn, a slide or an approach to the slab.", "In RPBE the reactant lies above the free molecule at this structure, so barriers and rates from that state mean little there."], "run_times": ["a search for a fragment's layers with the learned potential PET-MAD (137 atoms): 3,325 s on 16 vCPUs (AMD EPYC).", "anneals by molecular dynamics, and relaxations with a learned potential, and not DFT (108 atoms): 91 s on one shared H100.", "relaxations with a learned potential, and not DFT (108 atoms): 1 s on one shared H100.", "rev-vdW-DF2 relaxation of a slab in our DFT code, 4 runs (108 atoms): 76 to 169 s each on 16 vCPUs (AMD EPYC).", "rev-vdW-DF2 single point on a slab in our DFT code, with a search for lower electronic states, 4 runs (108 to 143 atoms): 48 to 1,422 s each on 16 vCPUs (AMD EPYC).", "a search for a fragment's poses with the learned potential PET-MAD (135 atoms): 786 s on 16 vCPUs (AMD EPYC).", "a search for a step's saddles with the learned potential PET-MAD, 2 runs (135 to 143 atoms): 3,737 to 5,699 s each on 16 vCPUs (AMD EPYC).", "a search for a fragment's poses among spectators with the learned potential PET-MAD (143 atoms): 370 s on 16 vCPUs (AMD EPYC).", "rev-vdW-DF2 search for a saddle and its ends in our DFT code, with the learned potential PET-MAD choosing the steps (143 atoms): 5,970 s on 16 vCPUs (AMD EPYC).", "r²SCAN+rVV10 single point on a slab in our DFT code, with a search for lower electronic states, 2 runs (108 to 143 atoms): 284 to 696 s each on 16 vCPUs (AMD EPYC).", "optB88-vdW single point on a slab in our DFT code, with a search for lower electronic states, 2 runs (108 to 143 atoms): 93 to 138 s each on 16 vCPUs (AMD EPYC).", "RPBE single point on a slab in our DFT code, with a search for lower electronic states, 2 runs (108 to 143 atoms): 75 to 117 s each on 16 vCPUs (AMD EPYC).", "rev-vdW-DF2 force constants of an adsorbate by finite differences in our DFT code, 6 runs (143 atoms): 1,366 to 2,236 s each on 16 vCPUs (AMD EPYC)."]}